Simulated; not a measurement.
{"formula": "CaPt6Al12", "space_group": "R-3m", "property": "optical response and colour of a metal", "method": {"name": "r²SCAN", "program": "dft", "known_error": "In our tests on 21 metals, its reflectance near 633 nm missed the measured one by 4 percentage points in the median, but by 19 to 28 in copper, TiN and AuAl₂, and in an earlier test by 38 in VN."}, "notes": ["The spectrum is that of independent particles, without local fields or spin–orbit coupling. The free electrons' damping isn't calculated, but taken as 0.1 eV. The transitions between bands are smeared by 0.1 eV, and their lifetimes, which would smooth peaks and dips, are left out.", "A reflectance is a flat surface's at normal incidence, and the colour is that of its mirror reflection in daylight. They and ε are means over polarisations. The film is free-standing and has that mean ε, and the sunlight is AM1.5G. The sphere is far smaller than the wavelength, and a value for a range is a mean over photon energy.", "The lowest plasmon is taken as the first energy at which ε₁ rises through zero with an ε₂ under 2, or under 5 if that zero is sharp. The strongest peak of energy loss can lie far higher. Over 8 eV ε₁ often grazes zero, so the plasmon can be many eV wide, and another zero could have counted. Its energy hasn't been tested against measurement."], "structure": {"cell": {"a": 11.439, "c": 8.543}, "sites": [["Ca", "3a", 0, 0, 0], ["Pt", "18h", 0.1413, 0.8587, 0.5836], ["Al", "18g", 0.3827, 0, 0.5], ["Al", "18h", 0.0861, 0.9139, 0.3156]], "relaxed_in": "r²SCAN", "starting_structure": "a guess, made by putting other elements into a known structure and scaling its cell"}, "values": {"unscreened_plasma_energy_of_free_electrons_eV": 1.86, "least_unscreened_plasma_energy_over_polarisations_eV": 1.76, "polarisation_of_plasmon_and_onset": "along c", "lowest_plasmon_eV": 17.44, "interband_onset_eV": null, "reflectance_percent": {"450 nm": 55, "550 nm": 55, "633 nm": 54, "650 nm": 54}, "permittivity_at_633_nm": {"ε1": 11, "ε2": 27}, "interband_ε2": {"0.5 eV": 38, "0.75 eV": 22, "1 eV": 20, "1.25 eV": 25, "1.5 eV": 28, "2 eV": 27, "3 eV": 20, "5 eV": 7.2}, "colour_CIELAB": {"L*": 79, "a*": 1, "b*": 0, "C*": 1}, "sunlight_absorbed_by_an_opaque_piece_percent": 46, "daylight_through_a_10_nm_film_percent": 17, "width_of_hyperbolic_range_eV": 0.0, "absorption_of_a_small_sphere_in_water_um2_per_um3": {"400 to 700 nm": 10, "700 to 1350 nm": 3.3}, "mean_interband_ε2_from_800_to_2500_nm": 25}, "ground_state": {"method": "r²SCAN", "program": "dft", "energy_above_hull_meV_per_atom": 102, "magnetic_order": "none"}, "notes_on_the_results": {"notes": ["The free electrons' plasma energy is 1.86 eV (1.8 across c and 2.0 along c). The plasmon is given for light polarised along c, where the crystal conducts best. That polarisation's ε₁ first rises through zero at 0.18 eV, but with an ε₂ of 139 that is too damped to count as a plasmon. The lowest zero that is sharp, or has little loss, is the plasmon at 17.44 eV.", "Up to 8 eV, the mean ε₂ of the transitions between bands has a local peak of 28 at 1.5 eV. For light polarised along c, the ε₂ of the transitions between bands is already over 1 at 0.3 eV, the lowest energy that is looked at, so no onset is given. A clear window, in which it stays under 1 just above the plasmon, is looked for only where the plasmon lies under 5 eV.", "At 633 nm, depending on the polarisation, it reflects 55% across c and 52% along c, a contrast of 3 points.", "The absorption of a small sphere of it in water has no strong, clear peak between 0.5 and 5 eV, but rises to 72 μm² per μm³ by 5 eV. The sphere's plasmon needs ε₁ near −3.5 and a small ε₂.", "From 2.77 eV to 3.18 eV, ε₁ is negative for one polarisation and positive for another, and that is the widest of several such stretches. But to count as hyperbolic it has to be larger in size than ε₂ in both, and no such range is 0.05 eV wide. Within that stretch it comes nearest at 2.85 eV, where ε is −3.3 + 26i across c and 2.5 + 18i along c."]}, "run_times": {"this_property": ["r²SCAN single point with independent-particle optics (19 atoms, 6×6×6 k-mesh, 208 bands, k·p interpolation between the k-points): 43 s on 16 vCPUs (AMD EPYC)."]}}